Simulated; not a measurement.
{"formula": "Rb2NpI4Br2", "space_group": "C2/m", "property": "effective masses", "method": {"name": "r²SCAN+rVV10 without spin–orbit coupling or phonons, as the bare bands' conductivity masses, averaged over each edge's carriers at 300 K", "program": "The DFT code and BoltzTraP2 26.3.1", "known_error": "We have no test on magnets or on bands as narrow as its electrons', whose masses depend strongly on the functional, and whose real carriers often hop as small polarons."}, "notes": ["A carrier's mass is the harmonic mean over directions.", "The distance to the next band is the least at one k-point, among the states within 0.1 eV of the edge.", "A density-of-states mass is that of one band with both spins which would hold as many carriers.", "The moments are held in their order, which a real crystal may have lost at 300 K. Another order, even of nearly the same energy, can halve or double a heavy mass.", "In reality an actinide's 5f bands are much changed by spin–orbit coupling and by correlation, which are left out, so the figures for any edge that is made of them are only a rough guide.", "Coordinates of k are in the reciprocal axes of the conventional cell.", "The remaining notes are on the crystal's structure and ground state.", "A partly filled 5f shell has several states in r²SCAN, and a calculation can end in one that is up to 0.1 eV per atom above the lowest, with another gap and another ranking of the magnetic orders.", "The ground state's moments on neptunium are the spins alone, without the orbital moments that spin–orbit coupling brings. The real moments on neptunium, and their order, may be quite different, or they may vanish.", "r²SCAN puts the filled 5f levels of neptunium too high and the empty ones too low, so the real gap may be much wider than r²SCAN's, as it was by 1.5 to 2 eV in our tests of three dioxides.", "The ground state leaves out spin–orbit coupling, which may narrow its gap.", "r²SCAN+rVV10 can choose the wrong magnetic order, or give one to a crystal that really has none."], "caution": "Some of these results are doubtful; see the notes after them.", "values": {"electron_mass_mₑ": 5.2, "electron_masses_by_direction_mₑ": {"at 4° from c": 4.1, "along b": 4.7, "at 4° from the normal to the bc plane": 8.4}, "electron_density_of_states_mass_mₑ": 4.7, "effective_density_of_conduction_states_at_300_K_per_cm3": 2.5e+20, "conduction_bottom_at": "zone-boundary point k = (0, 0, 0.5)", "distance_to_the_next_conduction_band_of_its_spin_eV": 0.0, "distance_to_the_conduction_bottom_of_the_other_spin_eV": 0.76, "hole_mass_mₑ": 1.8, "hole_masses_by_direction_mₑ": {"at 17° from the normal to the bc plane": 1.3, "along b": 1.5, "at 17° from c": 5.9}, "hole_density_of_states_mass_mₑ": 1.3, "effective_density_of_valence_states_at_300_K_per_cm3": 3.8e+19, "valence_top_at": "zone-boundary point k = (1, 0, −0.5)", "distance_to_the_next_valence_band_of_its_spin_eV": 0.03, "distance_to_the_valence_top_of_the_other_spin_eV": 0.15}, "structure": {"cell": {"a": 13.612, "b": 8.252, "c": 8.401, "beta": 128.62}, "sites": [["Rb", "4i", 0.2485, 0, 0.7753], ["Np", "2a", 0, 0, 0], ["I", "8j", 0.0364, 0.2544, 0.2872], ["Br", "4i", 0.2523, 0, 0.1917]], "relaxed_in": "r²SCAN+rVV10", "starting_structure": "a calculated one from the Alexandria database"}, "ground_state": {"method": "r²SCAN+rVV10", "program": "dft", "energy_above_hull_meV_per_atom": 4, "magnetic_order": "ferromagnetic", "kind_of_order_is_decided_in_this_method": false}, "notes_on_the_results": {"notes": ["HSE06 puts the conduction bottom at zone-boundary point k = (0.5, 0.5, 0), so the electrons' masses may differ from these.", "HSE06 puts the valence top at Γ, so the holes' masses may differ from these.", "The gap of these bands, 1.30 eV, is well under HSE06's, 2.21, so their edges may be other states than the real ones, or have other shapes.", "The remaining notes are on the crystal's structure and ground state.", "The magnetic order is undecided, since the states that were compared may fill their orbitals differently."]}, "run_times": {"this_property": ["r²SCAN+rVV10 single point with band energies, 5 runs (9 atoms, 5×5×5 k-mesh, spin-polarised): from 69 s (bands at 320 k-points) to 3.4 min (bands at 284 k-points) on 16 vCPUs, summing to 11 min.", "BoltzTraP2, band interpolation and Boltzmann transport (9 atoms, 11 bands, 551 irreducible k-points): 6 s on 4 vCPUs (AMD EPYC).", "Together these used 2.9 vCPU-hours."]}}